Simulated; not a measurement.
{"formula": "Ca4Hf4O11", "space_group": "Pm", "property": "elastic stiffness", "method": {"name": "r²SCAN, from the stresses under strains of about 1% with the atoms relaxed, at 0 K", "program": "dft", "known_error": "In our tests of r²SCAN on semiconductors and insulators without moments, the bulk modulus was typically 6% from the measured one (167 crystals), and the shear modulus 4%, mostly too high (57)."}, "notes": ["The constants are the independent ones, in Voigt's notation, with x along a and y in the plane of a and b.", "The first three moduli are a polycrystal's, as Hill's means of Reuss's and Voigt's bounds, and they give the sound speeds and the Debye temperature. The hydrostatic bulk modulus is a single crystal's, in the limit of zero pressure. The minimum conductivity is Cahill's estimate of what vibrations alone would carry in the same solid fully disordered, at high temperature, and isn't the crystal's.", "An elastically stable crystal can still have unstable vibrations.", "The values leave out spin–orbit coupling."], "values": {"bulk_modulus_GPa": 148, "shear_modulus_GPa": 90.4, "young_modulus_GPa": 225, "poisson_ratio": 0.25, "elastically_stable": true, "elastic_constants_GPa": {"C11": 263, "C12": 76.6, "C13": 113, "C22": 232, "C23": 79.8, "C33": 313, "C44": 89.4, "C55": 107, "C66": 79.5, "C15": 0.0, "C25": 1.1, "C35": -0.7, "C46": -1.1}, "density_g_per_cm3": 6.86, "hydrostatic_bulk_modulus_GPa": 146, "bulk_modulus_bounds_GPa": [146, 150], "shear_modulus_bounds_GPa": [89.6, 91.1], "universal_anisotropy_index": 0.11, "bulk_over_shear_modulus": 1.63, "young_moduli_along_x_y_z_GPa": [211, 201, 254], "linear_compressibilities_along_x_y_z_per_TPa": [2.22, 3.03, 1.62], "longitudinal_sound_speed_km_per_s": 6.25, "transverse_sound_speed_km_per_s": 3.63, "mean_sound_speed_km_per_s": 4.03, "debye_temperature_K": 505, "minimum_lattice_thermal_conductivity_W_per_m_K": 1.3}, "structure": {"cell": {"a": 5.575, "b": 7.962, "c": 5.728, "beta": 89.97}, "sites": [["Ca", "1a", 0, 0, 0], ["Ca", "1a", 0.4799, 0, 0.4953], ["Ca", "1b", 0.4967, 0.5, 0.5778], ["Ca", "1b", 0.9656, 0.5, 0.0968], ["Hf", "2c", 0.4896, 0.2503, 0.0442], ["Hf", "2c", 0.989, 0.2503, 0.547], ["O", "1a", 0.5932, 0, 0.0866], ["O", "1a", 0.8892, 0, 0.5868], ["O", "1b", 0.0859, 0.5, 0.5077], ["O", "2c", 0.1902, 0.1968, 0.2475], ["O", "2c", 0.293, 0.1988, 0.7482], ["O", "2c", 0.69, 0.2998, 0.344], ["O", "2c", 0.789, 0.3025, 0.8454]], "relaxed_in": "r²SCAN", "starting_structure": "a calculated one from the Open Quantum Materials Database"}, "ground_state": {"method": "r²SCAN", "program": "dft", "energy_above_hull_meV_per_atom": 68, "magnetic_order": "none"}, "notes_on_the_results": {"notes": ["The remaining notes are on the crystal's structure and ground state.", "At its size, the gap in r²SCAN is typically 20 to 40% too narrow, by our tests, and can be under half the real one."]}, "run_times": {"this_property": ["r²SCAN relaxation in a fixed cell for the elastic constants, 9 runs (19 atoms, 224 k-points): from 57 s (3 steps) to 2.8 min (6 steps) on 16 vCPUs (AMD EPYC), summing to 17 min."]}}